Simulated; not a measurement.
{"formula": "Cu3NiS4", "space_group": "I-42m", "property": "plasma frequency and Fermi velocity", "method": {"name": "r²SCAN", "program": "The DFT code and BoltzTraP2 26.3.1", "known_error": "In our tests on 28 metals, its plasma frequencies missed the measured ones by 13% in the median and were mostly too high, most of all in the magnets Fe and FeSn, at 1.7 and 2.6 times the measured."}, "notes": ["BoltzTraP2 interpolated the bands from 1715 irreducible k-points. The sums over the Fermi surface are at 300 K, without spin–orbit coupling. The plasma frequency is Drude's, unscreened. All electrons are taken to have one mean free path λ, which isn't calculated. Correlations that make electrons heavier are left out.", "These are the figures of the magnetic order that is given, and can change much with that order.", "The remaining notes are on the crystal's structure and ground state.", "Without a U, r²SCAN can turn an insulating sulfide or selenide with moments into a metal, as r²SCAN did GaV₄S₈ in our tests, though most such metals had no gap in HSE06 either.", "r²SCAN can give a metal moments that are too large, or that the real one lacks, and can choose the wrong order."], "caution": "The crystal's structure or ground state is in some doubt; see the notes after the results.", "structure": {"cell": {"a": 5.167, "c": 10.228}, "sites": [["Cu", "2a", 0, 0, 0], ["Cu", "4d", 0, 0.5, 0.25], ["Ni", "2b", 0, 0, 0.5], ["S", "8i", 0.2443, 0.2443, 0.3776]], "relaxed_in": "r²SCAN", "starting_structure": "a calculated one from the Alexandria database"}, "values": {"plasma_frequency_eV": 3.94, "rms_fermi_velocity_1e5_m_per_s": 3.74, "resistivity_times_mean_free_path_1e-16_ohm_m2": 13.8, "lowest_plasma_frequency_eV": 3.93, "highest_plasma_frequency_eV": 3.95, "resistivity_times_mean_free_path_along_best_axis_1e-16_ohm_m2": 13.2, "resistivity_times_mean_free_path_along_worst_axis_1e-16_ohm_m2": 15.0, "spin_polarisation_of_current_percent": 57}, "ground_state": {"method": "r²SCAN", "program": "dft", "energy_above_hull_meV_per_atom": 21, "magnetic_order": "ferromagnetic", "kind_of_order_is_decided_in_this_method": false}, "notes_on_the_results": {"notes": ["The plasma frequency is 3.93 eV in the ab plane and 3.95 along c, with a root mean square of 3.94.", "The resistivity times λ is 13.2 × 10⁻¹⁶ Ω m² in the ab plane and 15.0 along c, with a harmonic mean of 13.8.", "The mean plasma frequency is 3.49 eV for the majority spin and 1.82 eV for the minority spin, which add in squares. In these sums the two spins have 0.38 and 0.35 states per eV and atom, with root-mean-square velocities of 4.60 and 2.50 × 10⁵ m/s. With one relaxation time, the current's spin polarisation is 57%, in favour of the majority spin.", "The remaining notes are on the crystal's structure and ground state.", "The magnetic order is undecided, since the lowest states are too close to rank with confidence."]}, "run_times": {"this_property": ["r²SCAN single point with band energies, 10 runs (8 atoms, 768 k-points, spin-polarised): from 33 s (bands at 110 k-points) to 61 s (bands at 572 k-points) on 16 vCPUs (AMD EPYC), summing to 7.9 min.", "BoltzTraP2, band interpolation and Boltzmann transport, 4 runs (8 atoms): from 6 s (14 bands, 110 irreducible k-points) to 23 s (15 bands, 1,715 irreducible k-points) on 4 vCPUs (AMD EPYC), summing to 49 s.", "Together these used 2.2 vCPU-hours."]}}